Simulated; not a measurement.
{"formula": "C14H15NO5", "space_group": "P1", "property": "relaxed structure and formation energy", "method": {"name": "r²SCAN+rVV10", "program": "dft", "known_error": "On molecular and organic crystals with hydrogen in our tests, none with a Hubbard U, it put 14 formation energies 0.1 eV per atom below their measured enthalpies, and made volumes 5% too small, on average. Its competing phases and elements may have used any of our builds. Put on one zero, their energies agreed within 0.13 meV per atom in nine of ten, but about one magnetic run in fifty ended in another state."}, "notes": ["The hull is built from a list of measured and predicted phases of these elements, in the same method. Most of those were relaxed by a learned potential and then loosely by DFT, which in a few left the potential's cell as it was.", "The formation energy leaves out zero-point energy, which matters with so much hydrogen, and in our tests those of compounds rich in N–H bonds lay 0.06 to 0.19 eV per atom below their measured enthalpies.", "The cohesive energy is relative to free atoms, and not to free molecules.", "An organic compound can lie far above the hull and still keep, since its bonds change only over high barriers.", "The groups are judged by their atoms' distances, and leave out bonds to metals.", "A label such as C1 counts that element's sites, in the structure's order.", "The formation energy is relative to graphite, H₂ molecules, O₂ molecules and N₂ molecules.", "Our list of phases has no other structure of this formula, so none was compared.", "In a crystal of molecules, the gap in r²SCAN+rVV10 was typically 35 to 45% narrower than by G₀W₀ in our tests."], "structure": {"cell": {"a": 5.208, "b": 5.815, "c": 10.279, "alpha": 88, "beta": 76.31, "gamma": 80.93}, "sites": [["C", "1a", 0, 0, 0], ["C", "1a", 0.0086, 0.8407, 0.8957], ["C", "1a", 0.2326, 0.7085, 0.2673], ["C", "1a", 0.247, 0.5404, 0.1702], ["C", "1a", 0.3853, 0.0603, 0.344], ["C", "1a", 0.4163, 0.8661, 0.2474], ["C", "1a", 0.4448, 0.5284, 0.054], ["C", "1a", 0.4644, 0.1697, 0.5626], ["C", "1a", 0.5679, 0.3973, 0.5119], ["C", "1a", 0.5938, 0.071, 0.675], ["C", "1a", 0.617, 0.8457, 0.1296], ["C", "1a", 0.6347, 0.6805, 0.0302], ["C", "1a", 0.8363, 0.6836, 0.9083], ["C", "1a", 0.8546, 0.5194, 0.7973], ["H", "1a", 0.0064, 0.5558, 0.7093], ["H", "1a", 0.1007, 0.4226, 0.1854], ["H", "1a", 0.1647, 0.8472, 0.8056], ["H", "1a", 0.1751, 0.1135, 0.3924], ["H", "1a", 0.2468, 0.2031, 0.5969], ["H", "1a", 0.4497, 0.3991, 0.9799], ["H", "1a", 0.4659, 0.2096, 0.2931], ["H", "1a", 0.4895, 0.8307, 0.4948], ["H", "1a", 0.5137, 0.1769, 0.765], ["H", "1a", 0.5541, 0.8942, 0.6988], ["H", "1a", 0.6625, 0.531, 0.77], ["H", "1a", 0.7325, 0.9714, 0.4124], ["H", "1a", 0.8105, 0.0652, 0.6451], ["H", "1a", 0.907, 0.3403, 0.8293], ["H", "1a", 0.9362, 0.5897, 0.3919], ["O", "1a", 0.0402, 0.7263, 0.3812], ["O", "1a", 0.1511, 0.1399, 0.9985], ["O", "1a", 0.441, 0.5804, 0.5702], ["O", "1a", 0.7795, 0.3769, 0.4203], ["O", "1a", 0.7948, 0.9981, 0.1145], ["N", "1a", 0.5295, 0.9944, 0.453]], "relaxed_in": "r²SCAN+rVV10", "before_relaxation": {"source": "a measured one from the Crystallography Open Database", "space_group": "P1", "cell": {"a": 5.358, "b": 5.85, "c": 10.435, "alpha": 88.14, "beta": 75.46, "gamma": 82.33}, "sites": [["C", "1a", 0, 0, 0], ["C", "1a", 0.0114, 0.8383, 0.8968], ["C", "1a", 0.2352, 0.7142, 0.2617], ["C", "1a", 0.2494, 0.5469, 0.166], ["C", "1a", 0.3918, 0.0598, 0.3396], ["C", "1a", 0.4189, 0.8681, 0.242], ["C", "1a", 0.4461, 0.5332, 0.0522], ["C", "1a", 0.4754, 0.1658, 0.5544], ["C", "1a", 0.581, 0.3927, 0.5036], ["C", "1a", 0.5993, 0.0656, 0.663], ["C", "1a", 0.6171, 0.8473, 0.1261], ["C", "1a", 0.6356, 0.6835, 0.0287], ["C", "1a", 0.8395, 0.6853, 0.9085], ["C", "1a", 0.8602, 0.518, 0.7982], ["H", "1a", 0.004, 0.546, 0.7244], ["H", "1a", 0.1242, 0.4443, 0.1798], ["H", "1a", 0.1437, 0.8395, 0.8183], ["H", "1a", 0.2072, 0.1029, 0.3824], ["H", "1a", 0.2846, 0.1967, 0.5901], ["H", "1a", 0.4539, 0.4205, 0.9886], ["H", "1a", 0.4578, 0.1951, 0.2919], ["H", "1a", 0.4948, 0.8539, 0.478], ["H", "1a", 0.5401, 0.1648, 0.7403], ["H", "1a", 0.55, 0.9131, 0.6861], ["H", "1a", 0.7, 0.5391, 0.7695], ["H", "1a", 0.7095, 0.9767, 0.4054], ["H", "1a", 0.7869, 0.0548, 0.632], ["H", "1a", 0.89, 0.3614, 0.8297], ["H", "1a", 0.9639, 0.6183, 0.3825], ["O", "1a", 0.0421, 0.7333, 0.3743], ["O", "1a", 0.1496, 0.1375, 0.9977], ["O", "1a", 0.4543, 0.5716, 0.5581], ["O", "1a", 0.7914, 0.373, 0.4162], ["O", "1a", 0.7965, 0.9999, 0.1119], ["N", "1a", 0.5357, 0.9931, 0.4437]]}}, "values": {"formation_energy_eV_per_atom": -0.355, "energy_above_hull_meV_per_atom": 164, "cohesive_energy_eV_per_atom": 4.98, "band_gap_eV": 2.98, "gap_is_direct": true, "least_direct_gap_eV": 2.98, "density_g_per_cm3": 1.54, "volume_Å3_per_atom": 8.53, "magnetic_order": "none", "covalent_groups_of_non_metals_per_formula_unit": {"C14H15NO5": 1}, "dimensions_of_bonding": 0, "is_polar": true, "nearest_neighbours_Å": {"H–O": 1.02, "H–N": 1.03, "C–H": 1.08, "C–O": 1.21, "C–C": 1.36}, "neighbours": {"C1": "2 O at 1.21 and 1.39 Å and 1 C at 1.43 Å", "C2, C4 and C7": "1 H at 1.08 Å and 2 C at 1.36 to 1.43 Å (C–C–C 120 to 123°)", "C3 and C11": "1 O at 1.34 to 1.36 Å and 2 C at 1.39 to 1.40 Å", "C5": "2 H at 1.09 Å (109° apart), 1 C at 1.49 Å and 1 N at 1.50 Å (C–C–N 113°)", "C6, C12 and C13": "3 C at 1.36 to 1.49 Å", "C8": "1 H at 1.09 Å, 1 N at 1.49 Å and 2 C at 1.52 and 1.54 Å", "C9": "2 O at 1.25 and 1.26 Å (127° apart) and 1 C at 1.54 Å", "C10 and C14": "3 H at 1.09 Å and 1 C at 1.49 to 1.52 Å", "H1, H2, H3, H4, H5, H6, H7, H9, H10, H11, H13 and H14": "1 C at 1.08 to 1.09 Å", "H8": "1 N at 1.06 Å, facing 1 O at 1.65 Å (N–H···O 175°)", "H12": "1 N at 1.03 Å, facing 1 O at 1.94 Å (N–H···O 140°)", "H15": "1 O at 1.02 Å, facing 1 O at 1.57 Å (O–H···O 175°)", "O1": "1 H at 1.02 Å and 1 C at 1.34 Å", "O2, O3 and O4": "1 C at 1.21 to 1.26 Å", "O5": "2 C at 1.36 and 1.39 Å (122° apart)", "N": "2 H at 1.03 and 1.06 Å (105° apart) and 2 C at 1.49 and 1.50 Å (C–N–C 114°)"}, "lowest_mixture_of_other_formulas": [{"formula": "C", "share_of_atoms": 0.386}, {"formula": "H2O", "space_group": "R-3", "share_of_atoms": 0.343, "formation_energy_eV_per_atom": -1.067, "structure_is_from": "the Materials Project"}, {"formula": "NH3·H2O", "space_group": "Pbca", "share_of_atoms": 0.2, "formation_energy_eV_per_atom": -0.675}, {"formula": "CH4", "space_group": "I-43m", "share_of_atoms": 0.071, "formation_energy_eV_per_atom": -0.258, "structure_is_from": "the Materials Project"}], "energy_above_that_mixture_meV_per_atom": 164}, "measured": ["Measured at 223 K: a = 5.358 Å, b = 5.850 Å, c = 10.435 Å, α = 88.14°, β = 75.46° and γ = 82.33° (Leong and Vittal, New Journal of Chemistry, 2010; COD 7053549). The relaxed volume is 4.8% smaller. In the measured cell, the relaxed fractional coordinates put every atom but H within 0.10 Å of its measured place, and every H within 0.23 Å. A measured place of H is often rough, above all where it was found with X-rays, which hardly see H and put it too near the atom that it is bonded to.", "Measured: volume 8.97 Å³/atom (223 K, diffraction)."], "notes_on_the_results": {"notes": ["DFT reaches this structure both by itself and after a learned potential has taken the relaxation's first steps. No distortion of lower symmetry was looked for, except any that an order of spins or orbitals brings, so the crystal may be unstable against one.", "The strongest bonds, judged by their lengths, form separate C₁₄H₁₅O₅N groups, and the shortest contact between those is H–O at 1.57 Å. Between atoms other than H it is O–O at 2.59 Å.", "No moments survive from a start with parallel spins.", "The band gap is direct, at the zone-boundary point k = (0.5, 0.5, 0). Here k is in the reciprocal axes of the conventional cell."]}, "run_times": {"relaxation_and_ground_state": ["The learned potential PET-MAD, first guess at the structure, which DFT may not use (35 atoms): 29 s on 4 vCPUs (AMD EPYC).", "r²SCAN+rVV10 single point, 2 runs (35 atoms, 32 k-points, spin-polarised): 10 to 12 s each on 16 vCPUs (AMD EPYC).", "r²SCAN+rVV10 relaxation, 5 runs (35 atoms): from 7 s (32 k-points, 2 steps) to 23 s (32 k-points, 13 steps) on 16 vCPUs (AMD EPYC), summing to 76 s.", "r²SCAN+rVV10 single point with band energies, 2 runs (35 atoms, 32 k-points): 9 s (bands at 38 k-points) and 19 s (bands at 132 k-points) on 16 vCPUs (AMD EPYC).", "Together these used 36 vCPU-minutes."]}}